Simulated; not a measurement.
{"formula": "La2Ag5Ga3", "space_group": "Ibam", "property": "electric field gradients and quadrupole couplings", "method": {"name": "r²SCAN", "program": "dft", "known_error": "In our tests on 74 crystals, 83 quadrupole couplings of various elements lay typically 10% from the measured ones, and within 25% four times in five, though small ones can be far off."}, "notes": ["The gradients are for atoms at rest. Vzz is the tensor's principal value of largest size. A coupling is the size of eQVzz/h, for the isotope's tabulated quadrupole moment Q (Stone, IAEA, INDC(NDS)-0833, 2021). A site's number counts its element's sites in the structure's order."], "caution": "Some of these results are doubtful; see the notes after them.", "structure": {"cell": {"a": 11.081, "b": 12.413, "c": 6.259}, "sites": [["La", "8j", 0.245, 0.1265, 0], ["Ag", "4a", 0, 0, 0.25], ["Ag", "8g", 0, 0.2494, 0.25], ["Ag", "8j", 0.1399, 0.3862, 0], ["Ga", "4b", 0.5, 0, 0.25], ["Ga", "8j", 0.1306, 0.8741, 0]], "relaxed_in": "r²SCAN", "starting_structure": "a calculated one from the Alexandria database"}, "values": {"sites": {"La": {"Vzz_1e21_V_per_m2": 5.38, "asymmetry": 0.15, "isotope": "139La", "quadrupole_coupling_size_MHz": 26.8, "highest_NQR_line_MHz": 5.73}, "Ag1": {"Vzz_1e21_V_per_m2": -2.84, "asymmetry": 0.03}, "Ag2": {"Vzz_1e21_V_per_m2": 4.08, "asymmetry": 0.61}, "Ag3": {"Vzz_1e21_V_per_m2": 4.28, "asymmetry": 0.68}, "Ga1": {"Vzz_1e21_V_per_m2": -5.87, "asymmetry": 0.08, "Vzz_axis": "along a", "isotope": "69Ga", "quadrupole_coupling_size_MHz": 24.3, "highest_NQR_line_MHz": 12.1}, "Ga2": {"Vzz_1e21_V_per_m2": -1.08, "asymmetry": 0.81, "Vzz_axis": "at 85° to its shortest bond (to Ag)", "isotope": "69Ga", "quadrupole_coupling_size_MHz": 4.46, "highest_NQR_line_MHz": 2.46}}}, "ground_state": {"method": "r²SCAN", "program": "dft", "energy_above_hull_meV_per_atom": 84, "magnetic_order": "none"}, "notes_on_the_results": {"notes": ["At Ga2, a coarser mesh of k-points changes the gradient by 14%.", "By Löwdin's projections, Ga1's p orbital along the axis of Vzz holds 0.96 electrons, and the two across it 0.80 each on average; Ga2's p orbital along the axis of Vzz holds 0.95 electrons, and the two across it 0.89 each on average. These counts move charge from anions to cations, so they compare only between sites with like neighbours, and to about 0.03 electron. In our tests an imbalance of under 0.2 electron followed the gradient poorly.", "At La, Ag1, Ag2 and Ag3, a coarser mesh of k-points may change the gradient by up to a quarter, or by 0.04 × 10²¹ V/m² where it is small.", "Where the asymmetry is near 1, Vzz's sign and axis say little."]}, "run_times": {"this_property": ["r²SCAN single point with electric field gradients, 2 runs (20 atoms): 49 s (500 k-points) and 61 s (256 k-points) on 16 vCPUs (Intel Xeon).", "r²SCAN single point (20 atoms, 256 k-points): 54 s on 16 vCPUs (Intel Xeon).", "Together these used 44 vCPU-minutes."]}}